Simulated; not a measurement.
{"formula": "Nb2O2(SO4)3", "space_group": "Pna2_1", "property": "point defect", "of": {"defect": "F on O's site", "site": ["O", "4a", 0.1234, 0.6497, 0.2348]}, "method": {"name": "DD-RSH-CAM supercell at one k-point, with the atoms held where r²SCAN left them after a search in PBEsol, and corrected for its size", "program": "VASP 6.6.1, with our DFT code for the band gap and the permittivities, and pydefect 0.10.1 for the correction", "known_error": "Seventeen donors' levels were 0.19 eV from measured ones on average, but the six deeper than 0.1 eV were 0.4 off and the worst 1.7."}, "notes": ["VASP then ran DD-RSH-CAM on three of the defect's structures and on the perfect cell, with the atoms held. Those are the states that were stable in r²SCAN or might become so, and the hybrid hasn't tested any other charge. The valence-band top is the perfect cell's highest level, moved by r²SCAN's step from its k-point to the true top, and the gap of 7.1 eV is DD-RSH-CAM's by our DFT code. DD-RSH-CAM's share of exact exchange falls from 100% at short range to 33% at long range, which is the inverse of the crystal's electronic permittivity, and is half way between at 0.4 Å. Where a band edge is made of d levels whose shell isn't full, DD-RSH-CAM's gap can be far too wide: by 1 to 3 eV in the monoxides from MnO to NiO (Liu et al., 2020, J. Phys.: Condens. Matter 32, 015502). In our tests it is 0.7 eV too wide in TiO₂, whose shell is empty, and in LiCoO₂, whose cobalt has no moment, it is 6.5 eV where HSE06 gives 4.2.", "The remaining notes are on the crystal's structure and ground state.", "In a wide-gap oxide of Ti, V, Nb, Ta, Mo or W, the gap in r²SCAN is typically 0 to 15% below the measured edge of absorption, by our tests."], "caution": "Some of these results are doubtful; see the notes after them.", "structure": {"cell": {"a": 9.964, "b": 11.889, "c": 8.686}, "sites": [["Nb", "4a", 0.0646, 0.1242, 0], ["Nb", "4a", 0.1193, 0.6205, 0.0459], ["S", "4a", 0.0542, 0.1392, 0.4323], ["S", "4a", 0.1675, 0.496, 0.6546], ["S", "4a", 0.2413, 0.3562, 0.1101], ["O", "4a", 0.0074, 0.0389, 0.5185], ["O", "4a", 0.0386, 0.7667, 0.9661], ["O", "4a", 0.0533, 0.4615, 0.5463], ["O", "4a", 0.0581, 0.1161, 0.2694], ["O", "4a", 0.0691, 0.1312, 0.8069], ["O", "4a", 0.1141, 0.5739, 0.7689], ["O", "4a", 0.1234, 0.6497, 0.2348], ["O", "4a", 0.1282, 0.8218, 0.5386], ["O", "4a", 0.137, 0.281, 0.0421], ["O", "4a", 0.1869, 0.1733, 0.4917], ["O", "4a", 0.2121, 0.4693, 0.0445], ["O", "4a", 0.2368, 0.3996, 0.7109], ["O", "4a", 0.2425, 0.3546, 0.2736], ["O", "4a", 0.2459, 0.0627, 0.0427]], "relaxed_in": "r²SCAN", "starting_structure": "a measured one from the Crystallography Open Database"}, "values": {"stable_charges": null, "transition_levels": null}, "ground_state": {"method": "r²SCAN", "program": "our DFT code", "energy_above_hull_meV_per_atom": 0, "magnetic_order": "none"}, "notes_on_the_results": {"notes": ["Charges from +1 to −1 were calculated, in a supercell of 76 atoms whose images lie 8.7 Å apart. There, at one mean-value k-point, away from Γ, VASP relaxed twelve defect structures with PBEsol, and then, with r²SCAN, the best at each charge that the defect held. A relaxation stops, often at its first step in the second functional, once it is predicted to gain under 4 meV more in the first or 8 meV in the second, and that gain is counted. One that runs out of steps may have up to 50 meV left. The size correction (after Kumagai and Oba) uses a static permittivity of 5.2 to 10.8 by axis. Of three sites it is on the one that is lowest at a charge of +1, by 1.54 and 1.55 eV in PBEsol. Its other charges were started only there, and on another site its levels may differ. Of the 14 sites that O has, only three were calculated.", "Its levels in DD-RSH-CAM aren't settled, since not every run finished soundly.", "Counting from the valence-band top, the study from r²SCAN's energies, in HSE06's gap of 4.7 eV, has (+1/0) at 3.44 eV. That puts (+1/0) 1.31 eV below HSE06's conduction-band bottom.", "These further numbers aren't settled. By DD-RSH-CAM's own states, at +1 and 0, (+1/0) lies 2.98 eV below the conduction-band bottom."]}, "run_times": {"this_property": ["Our DFT code, r²SCAN DFPT permittivity and Born charges with their ground state (76 atoms, 12 k-points, further k-points of its own for the field's response): 1.9 min on 16 vCPUs (Intel Xeon).", "Our DFT code, RPA@r²SCAN dielectric matrix at one q-point with its ground state (76 atoms, 1 k-point, 4,292 empty bands, 100 eV screening cutoff): 6.7 min on 16 vCPUs (Intel Xeon).", "Our DFT code, DD-RSH-CAM single point (76 atoms, 4 k-points): 5.5 min on 32 vCPUs (Intel Xeon).", "Our DFT code, DD-RSH-CAM's screened stand-in single point with band energies (76 atoms, 4 k-points, bands at 3 k-points): 7.0 min on 32 vCPUs (Intel Xeon).", "Our DFT code, r²SCAN single point (76 atoms, 12 k-points): 90 s on 4 vCPUs (Intel Xeon Platinum 8124M).", "Our DFT code, HSE06 single point with band energies (76 atoms, 4 k-points, bands at 3 k-points): 6.2 min on 32 vCPUs (Intel Xeon).", "Our DFT code, r²SCAN single point with band energies (76 atoms, 24 k-points, bands at 4 k-points): 94 s on 4 vCPUs (Intel Xeon 6975P-C).", "Our DFT code, r²SCAN DFPT Γ-point phonons, permittivity and Born charges with their ground state (76 atoms, 12 k-points, further k-points of its own for the field's response): 11 min on 16 vCPUs (Intel Xeon 6975P-C).", "pydefect, finite-size charge corrections, 13 runs: 2 to 3 s each on 4 vCPUs, summing to 30 s.", "Its runs, timed or not, include those on the perfect crystal, and the semilocal search for the defect's structures."]}}